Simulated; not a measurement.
{"formula": "RaSrEuSbO6", "space_group": "C2/c", "property": "magnetic ground state among collinear orders", "method": {"name": "r²SCAN", "program": "dft", "known_error": "On compounds whose moments are Eu's in our tests, it told rightly whether a magnet has a net moment or is an antiferromagnet in 40 of 65, gave a net moment to 25 of the 51 antiferromagnets, and gave moments to all 6 that have no magnetic order."}, "notes": ["The moments are spins alone, and a site's is that within a sphere whose radius is about 0.4 of its atom's shortest bond.", "The values with spin–orbit coupling rest on a further run, with no atom moved and the spins started along c. All the others leave it out.", "Nearly all the compounds of Ra from which the hull is built are copies of like elements' compounds, so a missing competing phase is likelier than usual.", "r²SCAN puts Eu's filled 4f levels too high, which narrows the gap of a compound of divalent Eu or closes it, and its volume can be 5% too small. It also binds trivalent Eu too weakly, by about 0.6 eV for each Eu atom beyond its usual error, in our test against measurement.", "Beside the open 4f shell of trivalent Ce, Eu or Yb, the gap in r²SCAN usually opens at the 4f levels, and was 4 to 8 times too narrow in our tests on five oxides."], "caution": "Some of these results are doubtful; see the notes after them.", "structure": {"cell": {"a": 8.475, "b": 8.516, "c": 8.447, "beta": 90.2}, "sites": [["Ra", "4e", 0, 0.5046, 0.25], ["Sr", "4e", 0, 0.0093, 0.25], ["Eu", "4c", 0.25, 0.25, 0], ["Sb", "4d", 0.25, 0.25, 0.5], ["O", "8f", 0.0176, 0.2283, 0.5375], ["O", "8f", 0.2103, 0.238, 0.2669], ["O", "8f", 0.2376, 0.4835, 0.4963]], "relaxed_in": "r²SCAN", "starting_structure": "a guess, made by putting other elements into another crystal's structure, with its cell estimated from like compounds, by learned potentials and a fit to DFT's volumes"}, "values": {"magnetic_order": "ferromagnetic", "kind_of_order_is_decided_in_this_method": true, "net_moment_μB_per_formula_unit": 6.0, "magnetisation_T": 0.46, "site_moments_μB": {"Eu": 5.92}, "with_spin_orbit": {"sizes_of_spin_moments_μB": {"Eu": 5.88}, "net_spin_moment_μB_per_formula_unit": 5.97}, "without_it_on_the_same_k_points": {"sizes_of_spin_moments_μB": {"Eu": 5.92}, "net_spin_moment_μB_per_formula_unit": 6.0}, "list_of_orders": [{"order": "parallel spins", "energy_meV_per_magnetic_atom": 0}, {"order": "spins opposed in none of the Eu–Eu pairs at 5.97 Å and 3/10 at 6.00 Å", "energy_meV_per_magnetic_atom": 1.6}, {"order": "spins opposed in all of the Eu–Eu pairs at 5.97 Å and 3/5 at 6.00 Å", "energy_meV_per_magnetic_atom": 2.8}, {"order": "spins opposed in half of the Eu–Eu pairs at 5.97 Å and half at 6.00 Å", "energy_meV_per_magnetic_atom": 3.4}]}, "ground_state": {"method": "r²SCAN", "program": "dft", "energy_above_hull_meV_per_atom": 27}, "notes_on_the_results": {"notes": ["By their coarse meshes of k-points, the list's energies can be several meV off.", "The crystal's relaxation began in space group P-1 with 20 atoms in the primitive cell, and ended within 0.03 Å of the higher symmetry of space group C2/c.", "Its Eu has a moment of about 6 μB, which marks it as trivalent, or nearly so. The real trivalent ion has no moment in its ground state, since its orbital moment, which is left out here, cancels its spin. r²SCAN also puts its one empty majority-spin 4f level at or just above the Fermi level, which closes any real gap or makes it far too narrow.", "This is the lowest state found from ten collinear starts. The list's distances and energies, per Eu, are from rougher runs with fewer k-points, on the structure relaxed from parallel spins. With the two compared states relaxed and with the full k-points, the best other state of short period (spins opposed in all of the pairs at 5.97 Å and 3/5 at 6.00 Å) lies 2.4 meV per Eu higher. An order that turns over less often, as with two layers up and two down, or unevenly, as with one spin in four, lies closer to parallel spins, at +1.4 meV per Eu with the full k-points, but isn't counted as the best other state. At least one more order whose period is longer than the shortest in its direction lies closer too, and isn't counted either. The list leaves out further states, from +3.6 up."]}}